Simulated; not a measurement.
{"step": "AlCl2* → AlCl* + Cl*", "face": "Rh(111)", "about": "Part of a network of reactions for the thermal atomic layer deposition of Rh on itself. The slab was cut from the crystal at rev-vdW-DF2's lattice (a = 3.811 Å), and is 6.6 Å thick, with its lowest 50% of atoms held. In rev-vdW-DF2's tests of this slab with Cl, CO and an adatom, a finer k-mesh than the energies' moved an energy of adsorption by up to 0.01 eV (0.6%), a wider cell (where the site was the same) by 0.04 eV (2.1%), and more held layers by 0.06 eV (3.0%), where the percentages are of those energies' mean size. The clean slab has no moment in rev-vdW-DF2, but r²SCAN+rVV10 has a magnetic state that is 3 meV an atom lower, which isn't used.", "method": "Plane-wave PAW DFT in our DFT code. rev-vdW-DF2 made the structures and vibrations, from starts that learned potentials proposed, and r²SCAN+rVV10, optB88-vdW and RPBE are single points on those structures. optB88-vdW is close kin to rev-vdW-DF2, so their agreement shows little, and RPBE has no dispersion, so it binds large fragments too weakly. A star marks what is adsorbed. Each fragment is alone in its cell on a clean face, where a film that grows is crowded and rough. Energies are electronic, with no zero-point energy unless they say so. The slab is Rh64, with its lowest 32 atoms held, in a cell of 1.01 nm² by 22.5 Å, with a dipole correction. Its k-mesh is 2×2 shifted for structures and 3×3 shifted for energies, which are extrapolated from a Gaussian smearing of 0.2 eV. Each energy had a search for lower electronic states. rev-vdW-DF2's also tested for a magnet, and the other methods have spin only where it found one. Wavenumbers are with the slab held still, so by the reduced mass the stretch of a bond to one of its atoms is too low, by up to about half where that atom is much the lighter. Reactants and products are each at their lowest found, and apart, from runs that aren't among those timed here. Atoms count as bonded within 1.22 times the sum of their covalent radii plus 0.1 Å, and hollows of different stacking aren't told apart.", "search": "The learned potential PET-MAD began 18 scans and 40 guesses with the bonds half made, and refined the lowest, which it also tried at 24 other places. Another learned potential climbed from 32 copies of the lowest tops. DFT tried 4 of the lowest paths, and a lower one may exist. Moves between sites and conformers are taken to be faster than the step. One calculator jumped between all these structures, which is the likely cause of any warning on its trajectory's energy.", "known_errors": ["Against 15 barriers of small molecules on Ru, Rh, Ir and NiAl, derived from measurements (three are those of functionals that match molecular beams, one of them RPBE), the mean absolute error was 0.41 eV (46% of the mean size) in rev-vdW-DF2, 0.50 (55%) in r²SCAN+rVV10, 0.35 (39%) in optB88-vdW and 0.16 (18%) in RPBE. On average rev-vdW-DF2 put the 7 from the gas 0.56 eV (77%) too low, the 5 splittings on the surface 0.29 eV (31%) too low and the 3 recombinations 0.28 eV (22%) too high. In rev-vdW-DF2, 29 differences between them of over 0.2 eV (0.87 on average) were 58% off, and 86% had the right sign. So rev-vdW-DF2 missed our pass mark (0.2 eV and 25%, with differences under 50% off and 85% right in sign). RPBE met it. Trends between faces are barely tested. No measured case had a halogen, a precursor or a large ligand, or was on Mo or a silicide.", "In all 26 whole reactions that were checked against tabulated enthalpies (of metal halides, carbonyls and RuO₄), all four methods put the way from the gaseous precursor to the film too far uphill, by a mean 1.6 to 1.9 eV a molecule (47% to 57% of the mean size). Their spread doesn't show this error, and how it's shared among the steps is unknown.", "A random 162 steps were searched again on PET-MAD alone, about three times as hard and from another seed. In rev-vdW-DF2 its top was over 0.1 eV lower (about 14% of a typical barrier) in 24, and that much higher in 11. Only 10 of the lower ones were converged saddles that lead to the products, and those were at most 0.5 eV lower.", "As a test of the program alone, VASP made r²SCAN+rVV10 single points on the same structures for 1099 steps of smaller fragments without spin. Its barriers differed from our DFT code's by a mean 0.004 eV (0.6% of their mean size), and by at most 0.03."], "outcome": "The top is a saddle that was converged on DFT's forces, with a negative curvature along its mode. DFT relaxations from its two sides gave the structures before and after it. Those could stop at 0.05 eV/Å, so either may be a shelf and no true minimum.", "top_above_the_reactants_eV": {"rev-vdW-DF2": 0.17, "r²SCAN+rVV10": 0.17, "optB88-vdW": 0.2, "RPBE": 0.23, "range": "0.06 eV, 31% of their mean size (0.03 eV without RPBE)"}, "reaction_energy_eV": {"rev-vdW-DF2": -0.22, "r²SCAN+rVV10": -0.27, "optB88-vdW": -0.14, "RPBE": -0.07, "range": "0.20 eV, 114% of their mean size (0.13 eV without RPBE)", "signs": "agree"}, "rates": {"about": "By transition-state theory, at kT/h over the highest in free energy of the top and the two sides, with no tunnelling, diffusion or count of equivalent paths. Where two fragments meet, a constant is per site, and is to be multiplied by both coverages. The adsorbate's atoms vibrate harmonically on a rigid slab, with imaginary modes and those under 50 cm⁻¹ raised to that, which understates the entropy of what is loosely bound.", "°C": [200, 300, 400], "forward": {"rev-vdW-DF2_zero_point_change_to_the_top_eV": -0.01, "rev-vdW-DF2_prefactor_over_the_top_at_300_°C_per_s": "2.3e+12", "log10_rate_constant_per_s": {"rev-vdW-DF2": [10.6, 11.0, 11.2], "r²SCAN+rVV10": [10.7, 11.0, 11.2], "optB88-vdW": [10.3, 10.7, 11.0], "RPBE": [10.0, 10.4, 10.7], "range": [0.7, 0.6, 0.5], "range_without_RPBE": [0.4, 0.3, 0.2]}}, "backward": {"rev-vdW-DF2_zero_point_change_to_the_top_eV": -0.01, "rev-vdW-DF2_prefactor_over_the_top_at_300_°C_per_s": "4.4e+12", "log10_rate_constant_per_s": {"rev-vdW-DF2": [8.5, 9.3, 9.8], "r²SCAN+rVV10": [8.1, 8.9, 9.5], "optB88-vdW": [9.1, 9.7, 10.2], "RPBE": [9.5, 10.1, 10.5], "range": [1.4, 1.2, 1.0], "range_without_RPBE": [1.0, 0.8, 0.7]}}}, "in_rev-vdW-DF2": {"apart": {"AlCl2*": "Al to 3 Rh; Cl to 1 Rh", "AlCl*": "Al to 3 Rh", "Cl*": "Cl to 3 Rh"}, "along_the_path": {"before": {"eV_against_the_top_on_the_structures_mesh": -0.14, "parting_Al1–Cl2_Å": 2.26, "bonded": "Al to 3 Rh; Cl to 1 Rh"}, "top": {"eV_against_the_top_on_the_structures_mesh": 0.0, "parting_Al1–Cl2_Å": 2.38, "bonded": "Al to 3 Rh; Cl to 2 Rh"}, "after": {"eV_against_the_top_on_the_structures_mesh": -0.4, "parting_Al1–Cl2_Å": 4.17, "bonded": "Al to 3 Rh; Cl to 3 Rh"}}, "at_the_top": {"bonds_to_the_slab_Å": {"Al1–Rh(s)": [2.43, 2.49, 2.71], "Cl2–Rh(s)": [2.47, 2.8]}, "own_bonds_Å": {"Al1–Cl2": 2.38, "Al1–Cl3": 2.1}, "bader_charge_e": 0.66, "bader_charges_e": {"Al1": 2.04, "Cl2": -0.59, "Cl3": -0.79}, "work_function_eV": {"clean": 5.43, "with_it": 5.74}, "d_band_centre_of_the_bonded_atoms_when_clean_eV": -1.77, "largest_move_of_a_slab_atom_Å": 0.07, "wavenumbers_cm-1": "50i 42 48 89 142 150 201 270 548", "structure_Å": "Al1 0.00 0.00 2.00; Cl2 2.35 0.23 2.28; Cl3 -0.78 -0.03 3.95; Rh(s) 0.22 -1.37 0.00; Rh(s) -1.13 1.05 0.04; Rh(s) 1.60 1.04 0.07; Rh(s) 2.94 -1.34 0.04"}}, "run_times": ["a search for a fragment's poses with the learned potential PET-MAD (67 atoms): 297 s on 16 vCPUs (Intel Xeon).", "a search for a step's saddles with the learned potential PET-MAD (67 atoms): 242 s on 16 vCPUs (AMD EPYC).", "rev-vdW-DF2 search for a saddle and its ends in our DFT code, with the learned potential PET-MAD choosing the steps, 2 runs (67 atoms): 310 to 1,565 s each on 16 vCPUs (AMD EPYC, Intel Xeon).", "rev-vdW-DF2 relaxation of a slab in our DFT code (64 atoms): 27 s on 16 vCPUs (AMD EPYC).", "rev-vdW-DF2 single point on a slab in our DFT code, with a search for lower electronic states, 3 runs (64 to 67 atoms): 21 to 254 s each on 16 vCPUs (AMD EPYC).", "r²SCAN+rVV10 single point on a slab in our DFT code, with a search for lower electronic states, 2 runs (64 to 67 atoms): 103 to 370 s each on 16 vCPUs (AMD EPYC, Intel Xeon).", "optB88-vdW single point on a slab in our DFT code, with a search for lower electronic states, 2 runs (64 to 67 atoms): 43 to 65 s each on 16 vCPUs (AMD EPYC, Intel Xeon).", "RPBE single point on a slab in our DFT code, with a search for lower electronic states, 2 runs (64 to 67 atoms): 26 to 62 s each on 16 vCPUs (AMD EPYC, Intel Xeon).", "searches for saddles and their ends with a learned potential, and not DFT (67 atoms): 17 s on one shared H100.", "rev-vdW-DF2 force constants of an adsorbate by finite differences in our DFT code (67 atoms): 493 s on 16 vCPUs (Intel Xeon)."]}